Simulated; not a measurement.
{"formula": "CrZnAl2", "space_group": "I4/mmm", "property": "Bader charges", "method": {"name": "r²SCAN, with Bader's analysis of the density", "program": "our DFT code", "known_error": "In our tests on over 100 crystals, our DFT code's and VASP's mean charges of an element differed by 0.01 e in the median, and by about 0.3 e at most, in perchlorates, where our DFT code's match a calculation with all the electrons."}, "notes": ["A Bader charge is not an oxidation state: in a salt it's usually smaller, and in an alloy it also counts how the atoms share the space.", "Our own script averages the atoms' charges, and gives any maximum of the density on a bond between two like atoms of a non-metal or metalloid to those atoms.", "Electrons between the atoms, as in an electride, count as an atom's unless the density has a maximum there.", "The remaining notes are on the crystal's structure and ground state.", "r²SCAN puts the magnetic metals Cr, Fe and Co too low in energy beside many of their compounds, so one that has been made can seem unstable, most of all where that element is among its competing phases.", "r²SCAN can give a metal moments that are too large, or that the real one lacks, and can choose the wrong order."], "caution": "The crystal's structure or ground state is in some doubt; see the notes after the results.", "values": {"mean_charges_e": {"Cr": 0.0, "Zn": -0.55, "Al": 0.27}, "mean_basin_volumes_Å3": {"Cr": 14.8, "Zn": 16.0, "Al": 13.8}}, "structure": {"cell": {"a": 3.817, "c": 8.021}, "sites": [["Cr", "2a", 0, 0, 0], ["Zn", "2b", 0, 0, 0.5], ["Al", "4d", 0, 0.5, 0.25]], "relaxed_in": "r²SCAN", "starting_structure": "a calculated one from the Alexandria database"}, "ground_state": {"method": "r²SCAN", "program": "our DFT code", "energy_above_hull_meV_per_atom": 64, "magnetic_order": "antiferromagnetic"}, "notes_on_the_results": {"notes": ["The remaining notes are on the crystal's structure and ground state.", "In its magnetic order, a distortion strains the crystal by up to 1.4% and shifts atoms by up to 0.03 Å, which is averaged out in the structure that is given."]}, "run_times": {"this_property": ["Our DFT code, r²SCAN single point with Bader charges (8 atoms, 810 k-points, spin-polarised): 18 s on 16 vCPUs (Intel Xeon)."]}}